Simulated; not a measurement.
{"step": "Si2H6* → SiH3SiH2* + H*", "covered_by": "F*, 8 in the cell, or 7.1 a nm²", "face": "Mo(110)", "about": "Part of a network of reactions for the thermal atomic layer deposition of Mo on itself. The slab was cut from the crystal at rev-vdW-DF2's lattice (a = 3.149 Å), and is 6.7 Å thick, with its lowest 50% of atoms held. In rev-vdW-DF2's tests of this slab with Cl, CO and an adatom, a finer k-mesh than the energies' moved an energy of adsorption by up to 0.03 eV (1.5%), a wider cell (where the site was the same) by 0.02 eV (0.8%), and more held layers by 0.02 eV (0.9%), where the percentages are of those energies' mean size. ", "method": "Plane-wave PAW DFT in our DFT code. rev-vdW-DF2 made the structures and vibrations, from starts that learned potentials proposed, and r²SCAN+rVV10, optB88-vdW and RPBE are single points on those structures. optB88-vdW is close kin to rev-vdW-DF2, so their agreement shows little. RPBE has no dispersion, so it binds large fragments too weakly, to the slab and to each other. A star marks what is adsorbed. Energies are electronic, with no zero-point energy unless they say so. PET-MAD ran with D3 dispersion. The slab is Mo64, with its lowest 32 atoms held, in a cell of 1.12 nm² by 22.5 Å, with a dipole correction. Its k-mesh is 2×2 shifted for structures and 3×3 for energies, which are extrapolated from a Gaussian smearing of 0.2 eV. Each energy had a search for lower electronic states. rev-vdW-DF2's also tested for a magnet, and the other methods have spin only where it found one. In a bond or a structure the slab's atoms are marked (s) and the layer's (l), and z is from the slab's highest atom under the layer alone. Atoms count as bonded within 1.22 times the sum of their covalent radii plus 0.1 Å, and hollows of different stacking aren't told apart. Wavenumbers are with the slab held still, so by the reduced mass the stretch of a bond to one of its atoms is too low, by up to about half where that atom is much the lighter. The layer is held still too, so the stretch of a heavy atom's bond to one of its light atoms can be several times too low. The layer's copies are spectators, and whatever the equation names is added to them. Every structure has that same count, which stay whole on the slab but are arranged anew, and its energy is taken against the layer alone, as its own search arranged it, which needn't be the lowest way. What is added can squeeze the spectators into the rest of a small cell, which can cost more than on a wide face at this coverage. Only a metal atom that is added, bare or in a complex, may bond to spectators, and not if one of its ligands is their like. Any other bond to one counts as another species, and so as another step. Whether such a layer would form, or last at a process's temperature, isn't tested here. Each reactant and product is at its lowest found, in a cell of its own with the whole layer. But Si2H6* was sought by landing the free molecule, so a lower form may lie behind a barrier. A path may pass through such a form, and the values still count from the given one.", "the_layer_alone_in_rev-vdW-DF2": {"copies_by_their_bonds": {"F to 2 Mo": 8}}, "search": "The learned potential PET-MAD began 18 scans and 40 guesses with the bonds half made, tried tops in 48 further arrangements of the spectators, and refined the lowest. Another search began from a low pose of Si2H6* that DFT had relaxed. DFT tried only the lowest few paths, and a lower one may exist. Moves between sites, of the spectators too, are taken to be faster than the step.", "known_errors": ["Against 15 barriers of small molecules on Ru, Rh, Ir and NiAl, derived from measurements (three are those of functionals that match molecular beams, one of them RPBE), the mean absolute error was 0.41 eV (46% of the mean size) in rev-vdW-DF2, 0.50 (55%) in r²SCAN+rVV10, 0.35 (39%) in optB88-vdW and 0.16 (18%) in RPBE. On average rev-vdW-DF2 put the 7 from the gas 0.56 eV (77%) too low, the 5 splittings on the surface 0.29 eV (31%) too low and the 3 recombinations 0.28 eV (22%) too high. In rev-vdW-DF2, 29 differences between them of over 0.2 eV (0.87 on average) were 58% off, and 86% had the right sign. So rev-vdW-DF2 missed our pass mark (0.2 eV and 25%, with differences under 50% off and 85% right in sign). RPBE met it. Trends between faces are barely tested. No measured case had a halogen, a precursor or a large ligand, or was on Mo or a silicide.", "That check is of clean faces. Among spectators only two values were checked, water's binding among O on Ru and CO's barrier to burning among O on Rh (with 0.44 of a layer, against the measured 0.5), and the mean absolute error was 0.18 eV (20% of the mean size) in rev-vdW-DF2, 0.33 (37%) in r²SCAN+rVV10, 0.18 (21%) in optB88-vdW and 0.27 (30%) in RPBE. These are too few for a pass.", "A lower arrangement may exist. A fragment that is no step's reactant has seldom had such a start.", "Of 161 random states and tops on covered faces, a search twice as long from another seed found one lower by over 0.1 eV for 29 (18%), by 1.12 eV at most, and only a higher one for 25. It found one for 1 of the 2 that had none.", "In 14 random cases with no spin in the narrower cells, VASP's r²SCAN+rVV10 gave the saddles' heights over their two ends within 0.008 eV of this program's on average (1.0% of their mean size), and 0.04 eV at worst."], "outcome": "The top is a saddle that was converged on DFT's forces, with a negative curvature along its mode. DFT relaxations from its two sides gave the structures before and after it. Those could stop at 0.05 eV/Å, so either may be a shelf and no true minimum.", "top_above_the_reactants_eV": {"covered": {"rev-vdW-DF2": 0.16, "r²SCAN+rVV10": 0.2, "optB88-vdW": 0.18, "RPBE": 0.19, "range": "0.04 eV, 22% of their mean size (0.04 eV without RPBE)"}}, "top_above_the_free_molecule_eV": {"covered": {"rev-vdW-DF2": -3.39, "r²SCAN+rVV10": -4.19, "optB88-vdW": -2.95, "RPBE": -1.99, "range": "2.20 eV, 70% of their mean size (1.24 eV without RPBE)", "signs": "agree"}}, "top_above_the_products_eV": {"covered": {"rev-vdW-DF2": 0.21, "r²SCAN+rVV10": 0.21, "optB88-vdW": 0.22, "RPBE": 0.22, "range": "0.01 eV, 5% of their mean size (0.01 eV without RPBE)"}}, "entrance": "PET-MAD pressed the molecule through the layer onto the slab and lifted it off in several ways, and DFT relaxed only the highest point of the lowest one or two, with the height of its centre held and springs that keep its bonds from stretching far, which can raise it. A point whose layer then moved by over 0.8 Å is passed over, so the easiest way in may be lower. It lay 3.3 Å from the slab, and at -0.27 eV against the free molecule in rev-vdW-DF2. So no clear barrier over the gas was seen, but the potential may hide one further in.", "rates": {"about": "By transition-state theory, at kT/h over the highest in free energy of the top and the two sides, with no tunnelling, diffusion or count of equivalent paths. Where two fragments meet, a constant is per site, and is to be multiplied by both coverages. The adsorbate's atoms vibrate harmonically on a rigid slab, with imaginary modes and those under 50 cm⁻¹ raised to that, which understates the entropy of what is loosely bound. They leave out the layer's own vibrations and the entropy of its arrangements.", "°C": [200, 300, 400], "forward": {"rev-vdW-DF2_zero_point_change_to_the_top_eV": -0.05, "rev-vdW-DF2_prefactor_over_the_top_at_300_°C_per_s": "1.1e+13", "log10_rate_constant_per_s": {"rev-vdW-DF2": [11.8, 12.1, 12.3], "r²SCAN+rVV10": [11.3, 11.7, 12.0], "optB88-vdW": [11.6, 11.9, 12.2], "RPBE": [11.5, 11.9, 12.1], "range": [0.5, 0.4, 0.3], "range_without_RPBE": [0.5, 0.4, 0.3]}}, "backward": {"rev-vdW-DF2_zero_point_change_to_the_top_eV": -0.03, "rev-vdW-DF2_prefactor_over_the_top_at_300_°C_per_s": "8.1e+12", "log10_rate_constant_per_s": {"rev-vdW-DF2": [10.9, 11.3, 11.6], "r²SCAN+rVV10": [10.9, 11.3, 11.6], "optB88-vdW": [10.8, 11.2, 11.5], "RPBE": [10.8, 11.2, 11.5], "range": [0.1, 0.1, 0.1], "range_without_RPBE": [0.1, 0.1, 0.1]}}, "from_the_gas": {"about": "Of an ideal gas that is trapped at every collision, and then either leaves or takes this step, on 15 sites a nm². It assumes a free way to where the path begins, which may be a ready hole in the layer, so the real chance may be orders of magnitude lower.", "collisions_per_site_and_s_at_10_Pa": [10000.0, 9300.0, 8600.0], "log10_chance_per_collision_if_the_way_in_is_free": {"rev-vdW-DF2": [0.0, 0.0, 0.0], "r²SCAN+rVV10": [0.0, 0.0, 0.0], "optB88-vdW": [0.0, 0.0, 0.0], "RPBE": [0.0, 0.0, 0.0], "range": [0.0, 0.0, 0.0], "range_without_RPBE": [0.0, 0.0, 0.0]}}}, "in_rev-vdW-DF2": {"apart": {"Si2H6*": "Si to 3 Mo (×2); H to 1 Mo (×4)", "H*": "H to 3 Mo", "SiH3SiH2*": "Si to 3 Mo (×2); H to 1 Mo (×3)"}, "along_the_path": {"before": {"eV_against_the_top_on_the_structures_mesh": -0.16, "parting_Si1–H2_Å": 1.73, "bonded": "Si to 3 Mo (×2); H to 1 Mo (×4)"}, "top": {"eV_against_the_top_on_the_structures_mesh": 0.0, "parting_Si1–H2_Å": 2.17, "bonded": "Si to 3 Mo (×2); H to 1 Mo (×4)"}, "after": {"eV_against_the_top_on_the_structures_mesh": -0.22, "parting_Si1–H2_Å": 3.02, "bonded": "Si to 3 Mo (×2); H to 2 Mo; H to 1 Mo (×3)"}}, "at_the_top": {"bonds_to_the_slab_Å": {"Si1–Mo(s)": [2.49, 2.53, 2.58], "H2–Mo(s)": [1.78], "H3–Mo(s)": [1.86], "Si5–Mo(s)": [2.51, 2.55, 2.59], "H6–Mo(s)": [1.84], "H7–Mo(s)": [1.87]}, "own_bonds_Å": {"Si1–H3": 1.68, "Si1–H4": 1.49, "Si1–Si5": 2.88, "Si5–H6": 1.74, "Si5–H7": 1.68, "Si5–H8": 1.49}, "bader_charge_e": -0.88, "bader_charges_e": {"Si1": 1.0, "H2": -0.31, "H3": -0.54, "H4": -0.6, "Si5": 1.23, "H6": -0.5, "H7": -0.54, "H8": -0.6}, "work_function_eV": {"the_layer_alone": 5.54, "with_it": 5.19}, "wavenumbers_cm-1": "477i 152 187 200 235 332 350 372 399 456 505 544 558 581 619 988 1219 1232 1436 1446 1516 1646 2138 2145", "to_the_nearest_spectators_Å": ["H6–F(l) 2.69", "H7–F(l) 2.73", "H7–F(l) 2.76"], "structure_Å": "Si1 0.00 0.00 1.86; H2 1.93 -0.97 1.59; H3 0.18 1.67 1.80; H4 0.08 -0.06 3.35; Si5 -2.88 0.01 1.89; H6 -4.49 -0.61 1.76; H7 -2.74 1.68 1.78; H8 -2.91 0.02 3.39; Mo(s) -1.44 -0.94 0.00; Mo(s) 1.29 -0.88 -0.08; Mo(s) 0.26 1.70 -0.06; Mo(s) -4.20 -0.92 -0.03; Mo(s) -2.51 1.64 -0.08; F(l) -6.71 0.87 1.47; F(l) -1.98 4.29 1.68; F(l) -4.82 3.48 1.57"}}, "doubts": ["Some of these results are doubtful; see the notes after them."], "notes_on_the_results": {"doubts": ["In rev-vdW-DF2 1 of 6 starts of Si2H6* didn't stay as they were. The lowest of those became SiH2SiH2* + 2 H*, 0.19 eV below the given state, which may be short-lived.", "On PET-MAD 37 of 56 starts of Si2H6* broke up, so it may split where it reaches the slab, as most of those starts put it in a ready hole in the layer. Its state is only the lowest that stayed whole."]}, "run_times": ["a search for a fragment's layers with the learned potential PET-MAD (90 atoms): 5,253 s on 16 vCPUs (AMD EPYC).", "anneals by molecular dynamics, and relaxations with a learned potential, and not DFT (72 atoms): 98 s on one shared H100.", "relaxations with a learned potential, and not DFT (72 atoms): 1 s on one shared H100.", "rev-vdW-DF2 relaxation of a slab in our DFT code, 5 runs (72 atoms): 40 to 79 s each on 16 vCPUs (AMD EPYC, Intel Xeon).", "rev-vdW-DF2 single point on a slab in our DFT code, with a search for lower electronic states, 3 runs (72 to 80 atoms): 21 to 729 s each on 16 vCPUs (AMD EPYC, Intel Xeon).", "a search for a fragment's poses with the learned potential PET-MAD (72 atoms): 119 s on 16 vCPUs (AMD EPYC).", "a search for a fragment's poses among spectators with the learned potential PET-MAD (80 atoms): 776 s on 16 vCPUs (Intel Xeon).", "a search for a step's saddles with the learned potential PET-MAD, 2 runs (80 atoms): 490 to 808 s each on 16 vCPUs (AMD EPYC, Intel Xeon).", "rev-vdW-DF2 search for a saddle and its ends in our DFT code, with the learned potential PET-MAD choosing the steps, 2 runs (80 atoms): 419 to 503 s each on 16 vCPUs (AMD EPYC).", "r²SCAN+rVV10 single point on a slab in our DFT code, with a search for lower electronic states, 2 runs (72 to 80 atoms): 111 to 188 s each on 16 vCPUs (AMD EPYC, Intel Xeon).", "optB88-vdW single point on a slab in our DFT code, with a search for lower electronic states, 2 runs (72 to 80 atoms): 48 to 168 s each on 16 vCPUs (AMD EPYC, Intel Xeon).", "RPBE single point on a slab in our DFT code, with a search for lower electronic states, 2 runs (72 to 80 atoms): 32 to 54 s each on 16 vCPUs (AMD EPYC, Intel Xeon).", "rev-vdW-DF2 force constants of an adsorbate by finite differences in our DFT code, 2 runs (80 atoms): 315 to 460 s each on 16 vCPUs (AMD EPYC)."]}